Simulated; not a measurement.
{"property": "local vibrational modes of a defect", "host": "bulk 2H-MoS₂", "formula": "MoS2", "defect": "N on a site of S paired with N on a site of S", "symbol": "N_S–N_S", "charge": "0", "space_group_of_the_host": "P6_3/mmc", "series": ["Local modes of N on a site of S paired with another defect, in bulk 2H-MoS₂", "Local modes of N_S–N_S in bulk 2H-MoS₂, by charge", "Local modes of N_S–N_S(0) across hosts"], "method": "Every value is calculated by DFT, and not measured, in the plane-wave PAW program VASP 6.6.1, and is in the meta-GGA r²SCAN unless it's under another method's name. The cell has 72 sites, on the measured lattice (Physical Review B 65, 0921051, 2002), with one mean-value k-point, a cutoff of 500 eV and the PAW files Mo_sv_GW, N_GW_new and S_GW. Each run began with a rough one in PBEsol. The form and spin that it starts from were the lowest at this charge in HSE06, in a search of many sites, shapes and spins in our DFT code, on an earlier build, in which this charge is stable for some Fermi levels. That leaves out states whose carrier spreads into the host's bands. Such a search misses a lower form in about 4% of cases. r²SCAN relaxed that start, and moved each light atom (N#2 and N#1) by ±0.02 Å along three axes. The other force constants began as the perfect supercell's in r²SCAN, with guessed springs for new bonds. Those that a local mode needs were then calculated, by further moves along it, until at least 95% of it lay along calculated moves. That analysis is by our own code. To compare methods, the screened hybrid HSE06 and the GGAs PBEsol and RPBE were each set to relax the defect in that cell, and to move it there along the highest of those modes, up to three (only the highest of a degenerate set), allowing for a small change in their shape. All keep that one lattice. Each method's own would change its values. There is no dispersion term, spin–orbit coupling, temperature or zero-point expansion of the lattice.", "lab_check": "For modes of heavier atoms, r²SCAN passed a check against 45 measured lines in semiconductors, with none in an oxide. It found no mode for one. Its harmonic values of the rest were 2.0% off on average and 9% at worst, and its changes between defects in one host were 8% off, with the right sign in 269 of the 270 that were over 3%. HSE06 was about 2% off, and PBEsol and RPBE 3 to 4% too low. Over both H and heavier atoms, 45 isotope shifts were 4.6% off. Most of the measured lines were read in abstracts, reviews and tables, and no mode in a gap of the host's bands was among them.", "known_error": "In 95 defects in oxides, nitrides and other crystals with wide gaps, a cell of about twice this size changed local modes by 0.5% on average and 2.6% at most, but for one that relaxed otherwise. A 2×2×2 k-mesh changed those of about 120 defects by 0.2% on average and 3% at most. Harder PAW files at 950 eV changed 115 defects' modes by 0.5% on average and 7% at most. Moving every atom changed three defects' by at most 0.2%. A mode near a band's edge can count as local in one cell and not in another, and one can be missed if it's weakly localised, above all in a gap, or if it lies mostly on a displaced neighbour. Under 1,000 cm⁻¹ HSE06's values, which come from its forces, are now and then rough. ", "definitions": "A local mode here lies outside the perfect crystal's phonon bands (over 1% above their top, or in a gap and 2.5% clear of them), and has at least 30% of its kinetic energy on the light atoms and their neighbours. The defect's other atoms may have modes of their own, which are given apart, and only where they were calculated and lie over 2% above the bands. The point group is that of the atoms within about 3 Å of the defect, to 0.05 Å. Modes that it makes degenerate are given as one, at their mean, since the cell's shape and its k-points can split them, and can lower the point group too. Wavenumbers are harmonic unless they're called anharmonic, and are for each element's commonest isotope. Whether a mode shows in infrared absorption or Raman scattering isn't calculated. A light atom's force constants and own wavenumbers are with every other atom held, along its three principal axes, and aren't lines of a spectrum. Its quartiles are those of the wavenumbers among which its kinetic energy along that axis is shared once all atoms move. Inside the host's bands these are rough, since they rest mostly on the perfect crystal's force constants, and are no sharp lines. A small v is a vacancy.", "notes": ["In the search r²SCAN preferred a somewhat different structure, so in r²SCAN this one may be metastable."], "structure_in_r²SCAN": {"shape": "One N lies 0.79 Å from a 3-fold site of S, with 1 N at 1.52 Å and 3 Mo at 2.03 Å. One N lies 0.79 Å from a 3-fold site of S, with 1 N at 1.52 Å and 3 Mo at 2.03 Å. Those two atoms are 1.52 Å apart.", "point_group": "D3h", "atoms_Å": {"N#1": "0.000 0.000 0.000", "N#2": "0.000 -0.001 1.522", "Mo#3": "-0.001 -1.884 0.761", "Mo#4": "1.633 0.941 0.761", "Mo#5": "-1.634 0.941 0.761"}, "largest_force_left_eV/Å": 0.005}, "electrons_in_r²SCAN": {"net_spin_μB": 0, "least_gap_within_one_spin_at_the_k_point_eV": 1.22, "energies_of_other_net_spins_above_it_unrelaxed_eV": {"2 μB": 1.13}}, "top_of_the_host's_phonon_bands_in_r²SCAN": "476 cm⁻¹, from the force constants of a perfect cell of 120 sites. Those lack the long-range field of the longest longitudinal optical waves, which may lie higher, or in a gap. Without that field a gap among the optical bands can also close, and a mode in it then isn't listed.", "local_modes": [{"r²SCAN_wavenumber_cm⁻¹": 761, "degeneracy": 1, "lies": "60% above the host's phonon bands", "motion": "It mainly stretches N#1–N#2.", "shares_of_its_kinetic_energy": {"N#2": 0.48, "N#1": 0.48}, "moves_for_a_longest_of_1": {"N#1": "0.00 0.01 -1.00", "N#2": "0.00 0.01 1.00", "Mo#3": "0.00 -0.07 0.00", "Mo#4": "0.06 0.03 0.00", "Mo#5": "-0.06 0.03 0.00"}, "changes_of_bonds_with_those_moves": {"N#1–N#2": 2.0, "N#2–Mo#3": 0.45, "N#2–Mo#4": 0.43, "N#2–Mo#5": 0.43, "N#1–Mo#3": 0.45, "N#1–Mo#4": 0.43, "N#1–Mo#5": 0.43}, "direction_of_N#2's_move": "1° from the c axis", "isotopes_in_r²SCAN": [{"change": "¹⁵N in place of ¹⁴N at N#2 and N#1", "wavenumber_cm⁻¹": 736, "shift_cm⁻¹": -24.6}], "by_method_cm⁻¹": {"r²SCAN": 761, "HSE06": 833, "PBEsol": 789, "RPBE": 731}, "methods'_range_as_%_of_their_mean": 13.2}, {"r²SCAN_wavenumber_cm⁻¹": 675, "degeneracy": 2, "split_in_this_cell_into_cm⁻¹": [675, 674], "lies": "42% above the host's phonon bands", "shares_of_its_kinetic_energy": {"N#1": 0.43, "N#2": 0.43, "Mo#3": 0.05, "Mo#5": 0.05, "Mo#4": 0.05}, "isotopes_in_r²SCAN": [{"change": "¹⁵N in place of ¹⁴N at N#2 and N#1", "wavenumber_cm⁻¹": 655, "shift_cm⁻¹": -19.5}], "by_method_cm⁻¹": {"r²SCAN": 675, "HSE06": 689, "PBEsol": 666, "RPBE": 659}, "methods'_range_as_%_of_their_mean": 4.6}, {"r²SCAN_wavenumber_cm⁻¹": 654, "degeneracy": 2, "split_in_this_cell_into_cm⁻¹": [656, 652], "lies": "37% above the host's phonon bands", "shares_of_its_kinetic_energy": {"N#2": 0.49, "N#1": 0.48}, "isotopes_in_r²SCAN": [{"change": "¹⁵N in place of ¹⁴N at N#2 and N#1", "wavenumber_cm⁻¹": 632, "shift_cm⁻¹": -21.4}], "by_method_cm⁻¹": {"r²SCAN": 656, "HSE06": 678, "PBEsol": 653, "RPBE": 643}, "methods'_range_as_%_of_their_mean": 5.4}, {"r²SCAN_wavenumber_cm⁻¹": 263, "degeneracy": 1, "lies": "in the gap between the host's phonon bands, from 241 to 287 cm⁻¹", "motion": "It's mostly a motion of other atoms, with under a tenth of its kinetic energy on N#2 and N#1.", "shares_of_its_kinetic_energy": {"Mo#4": 0.22, "Mo#5": 0.22, "Mo#3": 0.2}, "moves_for_a_longest_of_1": {"N#1": "0.00 -0.02 -0.66", "N#2": "0.00 -0.02 0.66", "Mo#3": "0.01 0.95 0.00", "Mo#4": "-0.88 -0.48 0.00", "Mo#5": "0.88 -0.47 0.00"}, "changes_of_bonds_with_those_moves": {"N#1–N#2": 1.33, "N#2–Mo#3": -0.65, "N#2–Mo#4": -0.67, "N#2–Mo#5": -0.67, "N#1–Mo#3": -0.65, "N#1–Mo#4": -0.67, "N#1–Mo#5": -0.67}, "isotopes_in_r²SCAN": [{"change": "¹⁵N in place of ¹⁴N at N#2 and N#1", "wavenumber_cm⁻¹": 262, "shift_cm⁻¹": -0.3}]}], "light_atoms_in_r²SCAN": [{"atom": "N#2", "neighbours_Å": {"N#1": 1.522, "Mo#3": 2.031, "Mo#4": 2.033, "Mo#5": 2.034}, "principal_axes": [{"axis": "-0.98 -0.21 -0.01", "force_constant_eV/Å²": 21.0, "own_wavenumber_cm⁻¹": 639, "quartiles_cm⁻¹": [660, 660, 680]}, {"axis": "-0.21 0.98 0.03", "force_constant_eV/Å²": 20.9, "own_wavenumber_cm⁻¹": 637, "quartiles_cm⁻¹": [650, 650, 670]}, {"axis": "0.00 -0.03 1.00", "force_constant_eV/Å²": 17.9, "own_wavenumber_cm⁻¹": 590, "quartiles_cm⁻¹": [350, 470, 760]}]}, {"atom": "N#1", "neighbours_Å": {"N#2": 1.522, "Mo#3": 2.032, "Mo#4": 2.033, "Mo#5": 2.034}, "principal_axes": [{"axis": "-0.99 -0.14 0.01", "force_constant_eV/Å²": 21.1, "own_wavenumber_cm⁻¹": 639, "quartiles_cm⁻¹": [660, 660, 680]}, {"axis": "-0.14 0.99 -0.03", "force_constant_eV/Å²": 20.8, "own_wavenumber_cm⁻¹": 636, "quartiles_cm⁻¹": [650, 650, 670]}, {"axis": "0.00 0.03 1.00", "force_constant_eV/Å²": 17.9, "own_wavenumber_cm⁻¹": 590, "quartiles_cm⁻¹": [350, 470, 760]}]}], "bonds_by_method_Å": {"N#1–N#2": {"r²SCAN": 1.522, "HSE06": 1.489, "PBEsol": 1.501, "RPBE": 1.542}}, "host_crystal": {"primitive_cell_Å": ["3.1690 0.0000 0.0000", "-1.5845 2.7444 0.0000", "0.0000 0.0000 12.3240"], "supercell_matrices": {"72 sites": [[2, 4, 0], [2, -2, 0], [-1, 0, -1]]}}, "run_times": ["r²SCAN relaxation, force constants and local modes, in VASP, in the small cell (72 atoms): 6,948 s on 16 vCPUs (AMD EPYC).", "HSE06 relaxation and displacements, in VASP, in the small cell (72 atoms): 4,393 s on 32 vCPUs (Intel Xeon).", "PBEsol relaxation and displacements, in VASP, in the small cell (72 atoms): 1,339 s on 16 vCPUs (AMD EPYC).", "RPBE relaxation and displacements, in VASP, in the small cell (72 atoms): 639 s on 16 vCPUs (Intel Xeon).", "r²SCAN single point at another spin, in VASP, in the small cell (72 atoms): 320 s on 16 vCPUs (Intel Xeon)."]}